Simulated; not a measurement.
{"formula": "RbI", "space_group": "Fm-3m", "property": "an insulator's gap by GW with its levels iterated, and r²SCAN's screening held", "method": {"name": "evGW₀, starting from the crystal as relaxed in r²SCAN+rVV10", "program": "VASP 6.6.1; our DFT code", "as_run": ["evGW₀, by VASP on top of our DFT code's G₀W₀, on the structure that r²SCAN+rVV10 relaxed in our DFT code, without spin–orbit coupling or phonons. The levels in G are iterated, while the orbitals and the screening stay r²SCAN's."], "by_quantity": ["band gap, least direct gap: evGW₀"], "in_general": "The quasiparticle levels are put back into the Green's function until they reproduce themselves, while the orbitals and the screening stay r²SCAN's. That suits s and p semiconductors, and fails where r²SCAN's bands are poor. Spin–orbit coupling and phonons are left out. On nine simple solids it missed measured gaps, with phonons' effect removed, by 0.1 eV on average and 0.4 at worst. Our DFT code calculates the first step and VASP the further cycles. Our own scripts extrapolate the first step in plane waves and k-points, add the cycles' change, and interpolate onto denser bands."}, "notes": ["evGW₀, by VASP on top of our DFT code's G₀W₀, on the structure that r²SCAN+rVV10 relaxed in our DFT code, without spin–orbit coupling or phonons. The levels in G are iterated, while the orbitals and the screening stay r²SCAN's.", "Spin–orbit coupling on I can narrow the gap by tenths of an eV or more where its p or d states form a band edge, above all a degenerate one."], "values": {"band_gap_by_evGW₀_in_eV": 6.8, "least_direct_gap_by_evGW₀_in_eV": 6.8}, "structure": {"cell": {"a": 7.303}, "sites": [["Rb", "4a", 0, 0, 0], ["I", "4b", 0.5, 0.5, 0.5]], "relaxed_in": "r²SCAN+rVV10", "starting_structure": "a measured one from the Crystallography Open Database"}, "notes_on_the_results": {"notes": ["Band gap by evGW₀: 6.80 eV, direct, at Γ.", "Between the two edge states r²SCAN gives a gap of 4.54 eV, one step of GW from it gives 6.51 and evGW₀ gives 6.80.", "One step keeps only the share Z of the correction, 0.82 at the top and 0.86 at the bottom, and iterating the levels restores part of the rest.", "Convergence: the first step is our DFT code's, extrapolated in its k-mesh and basis, with a remainder that is fitted to higher cutoffs in small cells. What the cycles add to it is VASP's, on 27 k-points with the screening cut off at 100 eV. The numerical error is about ±0.08 eV, its largest part from the first step's extrapolations."], "on_the_method": {"caveats": ["The numerical error is about ±0.08 eV, its largest part from the first step's extrapolations."], "uncertainty_of_the_calculation": {"band gap": "0.08 eV"}}}, "run_times": {"this_calculation": ["Our DFT code, G₀W₀@r²SCAN quasiparticle energies with their ground state, 6 runs (2 atoms): from 5 s (3×3×3 k-mesh, 234 bands, 100 eV screening cutoff) to 6.0 min (2×2×2 k-mesh, 1,782 bands, 400 eV screening cutoff) on 4 vCPUs (Intel Xeon), summing to 8.8 min.", "Our DFT code, r²SCAN+rVV10 single point with band energies (2 atoms, 5×5×5 k-mesh, bands at 3 k-points): 3 s on 4 vCPUs (Intel Xeon)."]}}